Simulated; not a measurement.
{"formula": "Pd2AgAl8", "space_group": "C2/m", "property": "electric field gradients and quadrupole couplings", "method": {"name": "r²SCAN", "program": "our DFT code", "known_error": "In our tests on 74 crystals, 83 quadrupole couplings of various elements lay typically 10% from the measured ones, and within 25% four times in five, though small ones can be far off."}, "notes": ["The gradients are for atoms at rest. Vzz is the tensor's principal value of largest size. A coupling is the size of eQVzz/h, for the isotope's tabulated quadrupole moment Q (Stone, IAEA, INDC(NDS)-0833, 2021). A site's number counts its element's sites in the structure's order.", "The gradient at Pd is what is left of large parts that cancel. In our repeats of gradients over 0.3 × 10²¹ V/m² that passed our other checks, our DFT code's and VASP's sizes differed by over a quarter at 3 of 36 sites of Pd and 12 of 55 of Pt."], "caution": "Some of these results are doubtful; see the notes after them.", "values": {"sites": {"Pd": {"Vzz_1e21_V_per_m2": -2.63, "asymmetry": 0.42, "isotope": "105Pd", "quadrupole_coupling_size_MHz": 41.9, "highest_NQR_line_MHz": 12.2}, "Ag": {"Vzz_1e21_V_per_m2": 2.95, "asymmetry": 0.68}, "Al1": {"Vzz_1e21_V_per_m2": 1.16, "asymmetry": 0.24, "Vzz_axis": "at 85° to its shortest bond (to Pd)", "isotope": "27Al", "quadrupole_coupling_size_MHz": 4.11, "highest_NQR_line_MHz": 1.22}, "Al2": {"Vzz_1e21_V_per_m2": -3.66, "asymmetry": 0.79, "Vzz_axis": "towards a neighbouring Al", "isotope": "27Al", "quadrupole_coupling_size_MHz": 13.0, "highest_NQR_line_MHz": 3.55}, "Al3": {"Vzz_1e21_V_per_m2": -2.43, "asymmetry": 0.36, "Vzz_axis": "at 15° to its shortest bond (to Al)", "isotope": "27Al", "quadrupole_coupling_size_MHz": 8.6, "highest_NQR_line_MHz": 2.52}}}, "structure": {"cell": {"a": 7.009, "b": 14.138, "c": 4.82, "beta": 132.55}, "sites": [["Pd", "4g", 0, 0.3401, 0], ["Ag", "2a", 0, 0, 0], ["Al", "4h", 0, 0.102, 0.5], ["Al", "4i", 0.4499, 0, 0.7004], ["Al", "8j", 0.2475, 0.3181, 0.7516]], "relaxed_in": "r²SCAN", "starting_structure": "a calculated one from the Alexandria database"}, "ground_state": {"method": "r²SCAN", "program": "our DFT code", "energy_above_hull_meV_per_atom": 54, "magnetic_order": "none"}, "notes_on_the_results": {"notes": ["By Löwdin's projections, Al1's p orbital along the axis of Vzz holds 0.69 electrons, and the two across it 0.73 each on average; Al2's p orbital along the axis of Vzz holds 0.84 electrons, and the two across it 0.70 each on average; Al3's p orbital along the axis of Vzz holds 0.78 electrons, and the two across it 0.71 each on average. These counts move charge from anions to cations, so they compare only between sites with like neighbours, and to about 0.03 electron. In our tests an imbalance of under 0.2 electron followed the gradient poorly.", "At Pd and Ag, a coarser mesh of k-points may change the gradient by up to a quarter, or by 0.04 × 10²¹ V/m² where it is small."]}, "run_times": {"this_property": ["Our DFT code, r²SCAN single point with electric field gradients, 2 runs (11 atoms): 9 s (480 k-points) and 13 s (1,080 k-points) on 16 vCPUs (AMD EPYC).", "Our DFT code, r²SCAN single point (11 atoms, 480 k-points): 10 s on 16 vCPUs (AMD EPYC).", "Together these used 8.5 vCPU-minutes."]}}